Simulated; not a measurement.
{"formula": "Ni3GaTe2", "space_group": "P6_3/mmc", "property": "relaxed structure and formation energy", "method": {"name": "r²SCAN+rVV10", "program": "dft", "known_error": "On layered crystals in our tests, it missed measured formation enthalpies by 0.08 eV per atom and volumes by 1.9% on average. Its competing phases and elements may have used any of our builds. Put on one zero, their energies agreed within 0.13 meV per atom in nine of ten, but about one magnetic run in fifty ended in another state."}, "notes": ["A learned potential took the relaxation's first steps, and DFT finished it. No distortion of lower symmetry was looked for, except any that an order of spins or orbitals brings, so the crystal may be unstable against one.", "The values with spin–orbit coupling rest on a further run, with no atom moved. All the others leave it out.", "The hull is built from a list of measured and predicted phases of these elements, in the same method. Most of those were relaxed by a learned potential and then loosely by DFT, which in a few left the potential's cell as it was.", "In our tests the cohesive energies of 22 transition metals missed by 0.4 eV per atom on average, and a compound carries its elements' errors in proportion.", "The states at the Fermi level are averaged over about 0.1 eV.", "A label such as Ni1 counts that element's sites, in the structure's order.", "The formation energy is relative to ferromagnetic fcc Ni, α-Ga and trigonal Te.", "Our list of phases has no other structure of this formula, so none was compared."], "values": {"formation_energy_eV_per_atom": -0.31, "energy_above_hull_meV_per_atom": 0, "cohesive_energy_eV_per_atom": 4.11, "band_gap_eV": 0.0, "states_at_fermi_level_per_eV_per_atom": 0.61, "unenhanced_sommerfeld_coefficient_mJ_per_K2_per_mol_of_atoms": 1.44, "density_g_per_cm3": 7.68, "volume_Å3_per_atom": 18.05, "magnetic_order": "none", "formation_energy_with_spin_orbit_eV_per_atom": -0.306, "band_gap_with_spin_orbit_eV": 0.0, "states_at_fermi_level_with_spin_orbit_per_eV_per_atom": 0.62, "dimensions_of_bonding": 2, "is_polar": false, "nearest_neighbours_Å": {"Ni–Ga": 2.27, "Ni–Te": 2.5}, "neighbours": {"Ni1": "3 Ga at 2.27 Å, 2 Te at 2.50 Å and 6 Ni at 2.62 Å", "Ni2": "3 Te at 2.57 Å, 4 Ni (1 at 2.60 and 3 at 2.62 Å) and 3 Ga at 2.62 Å", "Ga": "9 Ni (3 at 2.27 and 6 at 2.62 Å)", "Te": "4 Ni (1 at 2.50 and 3 at 2.57 Å)"}, "shortest_distances_of_other_pairs_Å": {"Ga–Ga": 3.93}, "lowest_mixture_of_other_formulas": [{"formula": "NiTe2", "space_group": "P-3m1", "share_of_atoms": 0.429, "formation_energy_eV_per_atom": -0.245, "structure_is_from": "the Materials Project"}, {"formula": "Ni5Ga3", "space_group": "Cmmm", "share_of_atoms": 0.381, "formation_energy_eV_per_atom": -0.373, "structure_is_from": "the Materials Project"}, {"formula": "Ni5GaTe2", "space_group": "I4/mmm", "share_of_atoms": 0.191, "formation_energy_eV_per_atom": -0.279, "structure_is_by_analogy": true}], "energy_above_that_mixture_meV_per_atom": -10}, "structure": {"cell": {"a": 3.935, "c": 16.152}, "sites": [["Ni", "2c", "1/3", "2/3", 0.25], ["Ni", "4e", 0, 0, 0.1695], ["Ga", "2d", "1/3", "2/3", 0.75], ["Te", "4f", "1/3", "2/3", 0.0953]], "relaxed_in": "r²SCAN+rVV10", "before_relaxation": {"source": "a calculated one from the Open Quantum Materials Database", "space_group": "P6_3/mmc", "cell": {"a": 3.982, "c": 16.06}, "sites": [["Ni", "2c", "1/3", "2/3", 0.25], ["Ni", "4e", 0, 0, 0.1673], ["Ga", "2d", "1/3", "2/3", 0.75], ["Te", "4f", "1/3", "2/3", 0.0923]]}}, "notes_on_the_results": {"notes": ["Through its 2 Te, Ni1 shares corners with 6 Ni (Ni–Te–Ni 62°). Through its 3 Te, Ni2 shares corners with 9 Ni (Ni–Te–Ni 62 to 100°). That count leaves out Ga.", "The strongest bonds, judged by their lengths, form layers, and the shortest contact between those is Te–Te at 3.83 Å.", "The relaxed crystal is itself among the listed phases, one from OQMD.", "No lower state came from starting with parallel or opposed spins. The first, coarse run had moments, which died in the relaxation."]}, "run_times": {"relaxation_and_ground_state": ["The learned potential PET-OMat, first guess at the structure, which DFT may not use (12 atoms): 13 s on 4 vCPUs (Intel Xeon).", "r²SCAN+rVV10 single point, 9 runs: from 8 s (12 atoms, 243 k-points, light settings) to 2.9 min (24 atoms, 150 k-points, spin-polarised, light settings) on 4 vCPUs, summing to 5.5 min.", "r²SCAN+rVV10 single point, 2 runs (spin-polarised, light settings): 6 s (12 atoms, 243 k-points) and 38 s (24 atoms, 150 k-points) on 16 vCPUs (AMD EPYC).", "r²SCAN+rVV10 relaxation (12 atoms, 300 k-points, spin-polarised, 6 steps): 51 s on 4 vCPUs (Intel Xeon 6975P-C).", "r²SCAN+rVV10 relaxation, 2 runs (12 atoms): 4 s (507 k-points, 5 steps) and 5 s (300 k-points, spin-polarised, 6 steps) on one H100 GPU.", "r²SCAN+rVV10 single point with band energies (12 atoms, 300 k-points, bands at 114 k-points): 35 s on 4 vCPUs (Intel Xeon 6975P-C).", "r²SCAN+rVV10 single point with density of states (12 atoms, 128 k-points, 1,024-point k-mesh for the density of states): 16 s on 4 vCPUs (AMD EPYC).", "r²SCAN+rVV10+SOC single point with density of states (12 atoms, 128 k-points, 1,024-point k-mesh for the density of states): 33 s on 16 vCPUs (Intel Xeon).", "Together these used 50 vCPU-minutes and 8 s of an H100."]}}